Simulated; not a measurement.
{"formula": "PbFe(BO3)2", "space_group": "R-3", "property": "magnetic ground state among collinear orders", "method": {"name": "r²SCAN+U (U = 2.5 eV on Fe)", "program": "dft", "known_error": "On oxides and halides with a U in our tests, it told rightly whether a magnet has a net moment or is an antiferromagnet in 158 of 184, missed measured ordered moments by 0.3 μB on average, and gave an order to 10 of 11 that really have none. Its competing phases and elements may have used any of our builds. Put on one zero, their energies agreed within 0.13 meV per atom in nine of ten, but about one magnetic run in fifty ended in another state."}, "notes": ["The moments are spins alone, and a site's is that within a sphere whose radius is about 0.4 of its atom's shortest bond.", "The values with spin–orbit coupling rest on a further run, with no atom moved and the spins started along c. All the others leave it out.", "Moments that are too large can reverse the polarisation's sign, as they do in iron."], "caution": "Some of these results are doubtful; see the notes after them.", "values": {"magnetic_order": "ferromagnetic", "kind_of_order_is_decided_in_this_method": true, "net_moment_μB_per_formula_unit": 4.02, "magnetisation_T": 0.44, "site_moments_μB": {"Pb": -0.15, "Fe": 4.02}, "spin_polarisation_at_fermi_level_percent": -26, "with_spin_orbit": {"sizes_of_spin_moments_μB": {"Fe": 4.02}, "net_spin_moment_μB_per_formula_unit": 4.02}, "without_it_on_the_same_k_points": {"sizes_of_spin_moments_μB": {"Fe": 4.02}, "net_spin_moment_μB_per_formula_unit": 4.02}, "list_of_orders": [{"order": "parallel spins", "energy_meV_per_magnetic_atom": 0}, {"order": "spins opposed in 1/3 of the Fe–Fe pairs at 4.87 Å and 1/6 at 5.95 Å", "energy_meV_per_magnetic_atom": 64}, {"order": "spins opposed in 2/3 of the Fe–Fe pairs at 4.87 Å and 2/3 at 5.95 Å", "energy_meV_per_magnetic_atom": 67}, {"order": "spins opposed in 2/3 of the Fe–Fe pairs at 4.87 Å and 1/3 at 5.95 Å", "energy_meV_per_magnetic_atom": 106}]}, "structure": {"cell": {"a": 4.867, "c": 15.722}, "sites": [["Pb", "3a", 0, 0, 0], ["Fe", "3b", 0, 0, 0.5], ["B", "6c", 0, 0, 0.2407], ["O", "18f", 0.0321, 0.4072, 0.909]], "relaxed_in": "r²SCAN+U (U = 2.5 eV on Fe)", "starting_structure": "a calculated one from the Alexandria database"}, "ground_state": {"method": "r²SCAN+U", "program": "dft", "energy_above_hull_meV_per_atom": 54}, "notes_on_the_results": {"notes": ["By their coarse meshes of k-points, the list's energies can be several meV off.", "The polarisation is averaged over about 0.1 eV, and is negative since it favours the minority spin.", "This is the lowest state found from six collinear starts. The list's distances and energies, per Fe, are from rougher runs with fewer k-points, on the structure relaxed from parallel spins. With the two compared states relaxed and with the full k-points, the best other state (spins opposed in 2/3 of the pairs at 4.87 Å and 2/3 at 5.95 Å) lies 64 meV per Fe higher. The list leaves out further states, from +107 up.", "The Fe ions lie on a symmetry axis and, by a rough count from the net moment, may have their d level partly filled, and no run started from a Jahn–Teller distortion that alternates from ion to ion. So r²SCAN+U could have missed a gap that needs such a distortion, or an order of the orbitals or charges.", "The electrons with a U may settle in several states, and this is the lowest that a search found in this cell.", "The minority spin has a gap of 1.81 eV, with the Fermi level within 0.05 eV of its lower edge.", "The crystal comes out as a metal with its U, which suits insulators: a U favours moments, and an order of charges or orbitals that would open a gap can be missed."]}}